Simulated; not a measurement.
{"formula": "In2VO5", "space_group": "Pna2_1", "property": "lattice thermal conductivity", "of": {"temperature_K": 600}, "method": {"name": "the phonons' Boltzmann equation with three-phonon, four-phonon and isotope scattering but none by spins, and wave-like tunnelling between branches, on forces from r²SCAN+U", "program": "The DFT code, phono3py 4.13 and FourPhonon 1.3, with our own scripts for the force constants", "known_error": "In our test of r²SCAN near 300 K on 7 crystals with such strongly damped phonons, it was typically a factor of 1.4 from the measured value, and mostly too low. None of those was a metal or a magnet, or held hydrogen."}, "notes": ["The conductivity is a mean over directions, for the perfect lattice as it is at 0 K, whether or not that survives to this temperature.", "The force constants were fitted to the forces in 70 randomly displaced supercells, with Born charges found by perturbation theory with PBEsol+U, on the crystal as relaxed in that, with a U of 2.4 eV on V.", "The forces are those of the ferromagnetic state that was calculated, at 0 K. Heat that the spins carry is left out, and so is their scattering of phonons. That scattering would lower the lattice's part, above all where the spins are disordered. In our test at 300 K, MnF₂, MnO and MnTe, and NiO and Fe₂O₃ with a U, came out at 0.7 to 1.4 times their measured conductivities, but Cr₂O₃ at 3.4 times.", "The strongest bonds set the cubic forces' share, which says little of a loosely held atom.", "The carriers' medians are weighted by the heat that each mode carries, and that of the free path needn't be the product of the other two. These medians follow whichever modes still carry the heat, so more scattering can raise them.", "Branches are counted from the lowest at each wavevector.", "The phonons' mesh has 165 wavevectors, and a listed mode's share of the heat is that of all its equivalent wavevectors together. The modes nearest Γ also stand for the longer waves that the mesh misses, so their shares, and those of the lowest frequencies, depend on the mesh.", "Tunnelling between branches is in the conductivity, and is left out of the shares of the heat and of the medians.", "The grains' walls are taken to scatter every phonon. The values by axis within one grain have the bulk crystal's tunnelling.", "An element's sites are numbered in the order in which the structure lists them.", "The heat capacity and the diffusivity too are the vibrations' alone.", "Wavevectors q are in the reciprocal axes of the conventional cell.", "The remaining notes are on the crystal's structure and ground state.", "r²SCAN+U can choose the wrong magnetic order, or give one to a crystal that really has none.", "A U can give moments to a compound with one d electron that really has none, as it does the metal SrVO₃, and VO₂, whose ions really pair.", "With a U, an order of the d orbitals can distort a crystal far more than it really does."], "caution": "Some of these results are doubtful; see the notes after them.", "structure": {"cell": {"a": 7.264, "b": 14.917, "c": 3.458}, "sites": [["In", "4a", 0.1, 0.0836, 0], ["In", "4a", 0.1711, 0.7398, 0.0025], ["V", "4a", 0.1078, 0.423, 0.9766], ["O", "4a", 0.0621, 0.1758, 0.5017], ["O", "4a", 0.0686, 0.4531, 0.4974], ["O", "4a", 0.1269, 0.6499, 0.4986], ["O", "4a", 0.1554, 0.9944, 0.4991], ["O", "4a", 0.2395, 0.3224, 0.0089]], "relaxed_in": "r²SCAN+U (U = 1 eV on V)", "starting_structure": "a measured one from the Crystallography Open Database"}, "values": {"conductivity_W_per_m_K": 2.9, "conductivity_by_axis_W_per_m_K": {"a": 2.9, "b": 2.4, "c": 3.3}, "isotopically_pure_conductivity_W_per_m_K": 2.9, "conductivity_in_100_nm_grains_W_per_m_K": 2.4, "conductivity_by_axis_within_one_100_nm_grain_W_per_m_K": {"a": 2.3, "b": 2.0, "c": 2.8}, "frequency_below_which_heat_is_carried_in_100_nm_grains_cm-1": {"50%": 69, "90%": 363}, "percent_of_heat_by_the_lowest_three_branches_in_100_nm_grains": 50, "lattice_thermal_diffusivity_mm2_per_s": 0.86, "isochoric_heat_capacity_MJ_per_m3_K": 3.3, "heat_carriers": {"median_free_path_nm": 21, "median_speed_km_per_s": 3.1, "median_lifetime_ps": 5.0, "percent_of_heat_capacity_that_carries_half_the_heat": 0.37}, "frequency_below_which_heat_is_carried_cm-1": {"50%": 60, "90%": 223}, "percent_of_heat_by_frequency_cm-1": {"0 to 100": 75, "100 to 200": 14, "200 to 300": 3, "300 to 400": 1, "400 to 500": 2, "500 to 600": 1, "over 600": 4}, "percent_of_heat_by_branch": {"1": 26, "2": 18, "3": 15, "4": 3, "5": 8, "6": 1, "7 to 96": 28}, "modes_that_carry_the_most_heat": [{"branch": 1, "at": "q = (1/5, 0, 0)", "equivalent_wavevectors": 2, "frequency_cm-1": 32, "speed_km_per_s": 3.4, "lifetime_ps": 36, "percent_of_heat": 5.9}, {"branch": 3, "at": "q = (0, 1/3, 0)", "equivalent_wavevectors": 2, "frequency_cm-1": 48, "speed_km_per_s": 6.0, "lifetime_ps": 12, "percent_of_heat": 5.0}, {"branch": 1, "at": "q = (0, 0, 1/11)", "equivalent_wavevectors": 2, "frequency_cm-1": 32, "speed_km_per_s": 3.4, "lifetime_ps": 29, "percent_of_heat": 4.5}, {"branch": 1, "at": "q = (1/5, 1/3, 0)", "equivalent_wavevectors": 4, "frequency_cm-1": 39, "speed_km_per_s": 3.1, "lifetime_ps": 18, "percent_of_heat": 3.8}, {"branch": 3, "at": "q = (1/5, 0, 0)", "equivalent_wavevectors": 2, "frequency_cm-1": 57, "speed_km_per_s": 5.9, "lifetime_ps": 7.3, "percent_of_heat": 3.5}, {"branch": 5, "at": "q = (1/5, 1/3, 0)", "equivalent_wavevectors": 4, "frequency_cm-1": 75, "speed_km_per_s": 5.6, "lifetime_ps": 4.3, "percent_of_heat": 3.0}, {"branch": 1, "at": "q = (1/5, 1/3, 1/11)", "equivalent_wavevectors": 8, "frequency_cm-1": 48, "speed_km_per_s": 3.0, "lifetime_ps": 8.2, "percent_of_heat": 3.0}, {"branch": 2, "at": "q = (1/5, 1/3, 0)", "equivalent_wavevectors": 4, "frequency_cm-1": 42, "speed_km_per_s": 3.3, "lifetime_ps": 11, "percent_of_heat": 2.7}], "heat_capacity_weighted_anharmonic_linewidth_percent_of_frequency": 6.5, "cubic_forces_at_classical_thermal_displacements_percent_of_harmonic": 22, "four_phonon_percent_of_heat_carrying_phonons_scattering": 7, "tunnelling_percent_of_conductivity": 31}, "ground_state": {"method": "r²SCAN+U", "program": "dft", "energy_above_hull_meV_per_atom": 0, "magnetic_order": "ferromagnetic", "kind_of_order_is_decided_in_this_method": false}, "notes_on_the_results": {"notes": ["The conductivity would be 5% higher without four-phonon scattering, and unchanged in the relaxation-time approximation.", "Our own correction for the longest sound waves, which phono3py's mesh samples poorly, gives 15% of the conductivity.", "Tunnelling isn't calculated again for the mean values without four-phonon scattering, with one isotope of each element and in grains, but is held at 0.87 W/(m K).", "By the fitted force constants, the lowest optical mode at Γ is 72 cm⁻¹, moving the atoms mostly along a, with 74% of its kinetic energy on In (60% on In2 and 14% on In1) and 19% on O; and the lowest mode of the waves that double the cell, at q = (0, 1/2, 0), is 39 cm⁻¹, moving the atoms mostly along a, with 65% of its kinetic energy on In (33% on In1 and 32% on In2), 21% on O and 14% on V. Under 40 cm⁻¹ the fit can be off by tens of cm⁻¹, and can hide a weak instability.", "At 600 K its phonons are strongly damped. Heat then also shifts their frequencies, which is left out, and can change the value by a third or more.", "A separate calculation of its harmonic spectrum, by frozen waves, found no imaginary mode at its own wavevectors.", "The remaining notes are on the crystal's structure and ground state.", "The crystal's relaxation began in space group Pnma with 32 atoms in the primitive cell, and didn't keep that symmetry.", "The magnetic order is undecided, since the lowest states are too close to rank with confidence.", "The gap depends on the order: in r²SCAN+U and on the same k-points, another state, with opposed spins and no net moment, has a gap that is 0.10 eV wider."]}, "run_times": {"this_property": ["Drawing of randomly displaced supercells: 4 s on 4 vCPUs (AMD EPYC).", "r²SCAN+U single point, 74 runs (spin-polarised): from 49 s (96 atoms, 5 k-points) to 16 min (160 atoms, 10 k-points) on 16 vCPUs, summing to 4.2 h.", "PBEsol+U single point, 2 runs (32 atoms, 30 k-points, spin-polarised): 53 to 72 s each on 4 vCPUs (AMD EPYC).", "PBEsol+U single point (32 atoms, 128 k-points, spin-polarised): 43 s on 16 vCPUs (AMD EPYC).", "PBEsol+U search for the lowest filling of the orbitals (32 atoms, 10 k-points, spin-polarised, light settings): 2.4 min on 4 vCPUs (AMD EPYC).", "PBEsol+U relaxation, 2 runs (32 atoms, spin-polarised): 57 s (108 k-points, 2 steps) and 85 s (56 k-points, 9 steps) on 16 vCPUs (AMD EPYC).", "PBEsol+U single point with band energies, 2 runs (32 atoms, 108 k-points, spin-polarised): 49 s (bands at 12 k-points) and 75 s (bands at 102 k-points) on 16 vCPUs (AMD EPYC).", "PBEsol+U DFPT permittivity and Born charges with their ground state, 2 runs (32 atoms, spin-polarised): 9.2 min (72 k-points, 144-point k-mesh for the field's response in a reduced basis) and 62 min (252 k-points, 1,008-point k-mesh for the field's response in a reduced basis) on 32 vCPUs.", "phono3py and FourPhonon, phonon Boltzmann transport with three-phonon scattering and randomly sampled four-phonon processes, after a fit of force constants to given forces (32 atoms, 165 three-phonon q-points): 14 min on 16 vCPUs (AMD EPYC).", "Together these used 111 vCPU-hours."]}}